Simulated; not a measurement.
{"formula": "C12H12Br2CdN2", "space_group": "C2/c", "property": "Bader charges", "method": {"name": "r²SCAN+rVV10, with Bader's analysis of the density", "program": "our DFT code", "known_error": "In our tests on over 100 crystals, our DFT code's and VASP's mean charges of an element differed by 0.01 e in the median, and by about 0.3 e at most, in perchlorates, where our DFT code's match a calculation with all the electrons."}, "notes": ["Sites are numbered by element in the order of the structure's list, and are given only where an element's atoms differ by 0.05 e or more.", "A Bader charge is not an oxidation state: in a salt it's usually smaller, and in an alloy it also counts how the atoms share the space.", "Our own script averages the atoms' charges, and gives any maximum of the density on a bond between two like atoms of a non-metal or metalloid to those atoms.", "The remaining notes are on the crystal's structure and ground state.", "The gap in r²SCAN+rVV10 is typically 20 to 30% too narrow, by our tests."], "structure": {"cell": {"a": 17.894, "b": 10.426, "c": 7.254, "beta": 108.5}, "sites": [["N", "8f", 0.0685, 0.235, 0.3974], ["H", "8f", 0.0586, 0.0845, 0.83], ["H", "8f", 0.1588, 0.3369, 0.5847], ["H", "8f", 0.205, 0.1281, 0.2435], ["H", "8f", 0.1802, 0.1864, 1.0036], ["H", "8f", 0.243, 0.1432, 0.7087], ["H", "8f", 0.2654, 0.0883, 0.1015], ["Cd", "4e", 0, 0.42, 0.25], ["C", "8f", 0.0393, 0.1203, 0.3257], ["C", "8f", 0.0818, 0.0079, 0.3898], ["C", "8f", 0.1392, 0.2413, 0.5326], ["C", "8f", 0.1563, 0.0135, 0.5281], ["C", "8f", 0.1851, 0.134, 0.601], ["C", "8f", 0.2044, 0.1043, 0.0961], ["Br", "8f", 0.0951, 0.4125, 1.0024]], "relaxed_in": "r²SCAN+rVV10", "starting_structure": "a measured one from the Crystallography Open Database"}, "values": {"mean_charges_e": {"N": -1.33, "H": 0.07, "Cd": 1.15, "C": 0.16, "Br": -0.63}, "charges_of_unlike_sites_e": {"H1": 0.07, "H2": 0.1, "H3": 0.04, "H4": 0.05, "H5": 0.09, "H6": 0.06, "C1": 0.54, "C2": -0.02, "C3": 0.54, "C4": 0.0, "C5": -0.04, "C6": -0.04}, "mean_basin_volumes_Å3": {"N": 14.1, "H": 6.3, "Cd": 16.5, "C": 10.0, "Br": 39.2}}, "ground_state": {"method": "r²SCAN+rVV10", "program": "our DFT code", "energy_above_hull_meV_per_atom": 145, "magnetic_order": "none"}, "run_times": {"this_property": ["Our DFT code, r²SCAN+rVV10 single point with Bader charges (58 atoms, 60 k-points): 27 s on 16 vCPUs (AMD EPYC)."]}}